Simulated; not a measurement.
{"formula": "Y2PtZn", "space_group": "Amm2", "property": "plasma frequency and Fermi velocity", "method": {"name": "r²SCAN", "program": "The DFT code and BoltzTraP2 26.3.1", "known_error": "In our tests on 28 metals, its plasma frequencies missed the measured ones by 13% in the median and were mostly too high, most of all in the magnets Fe and FeSn, at 1.7 and 2.6 times the measured."}, "notes": ["BoltzTraP2 interpolated the bands from 369 irreducible k-points. The sums over the Fermi surface are at 300 K, without spin–orbit coupling. The plasma frequency is Drude's, unscreened. All electrons are taken to have one mean free path λ, which isn't calculated. Correlations that make electrons heavier are left out."], "caution": "The crystal's structure or ground state is in some doubt; see the notes after the results.", "structure": {"cell": {"a": 4.439, "b": 3.831, "c": 10.67}, "sites": [["Y", "2a", 0, 0, 0], ["Y", "2b", 0.5, 0, 0.2794], ["Pt", "2a", 0, 0, 0.7133], ["Zn", "2b", 0.5, 0, 0.5646]], "relaxed_in": "r²SCAN", "starting_structure": "a calculated one from the Alexandria database"}, "values": {"plasma_frequency_eV": 3.63, "rms_fermi_velocity_1e5_m_per_s": 3.88, "resistivity_times_mean_free_path_1e-16_ohm_m2": 16.2, "lowest_plasma_frequency_eV": 2.97, "highest_plasma_frequency_eV": 4.3, "resistivity_times_mean_free_path_along_best_axis_1e-16_ohm_m2": 11.7, "resistivity_times_mean_free_path_along_worst_axis_1e-16_ohm_m2": 25.0}, "ground_state": {"method": "r²SCAN", "program": "dft", "energy_above_hull_meV_per_atom": 14, "magnetic_order": "none"}, "notes_on_the_results": {"notes": ["The plasma frequency is 4.30 eV along b, 3.49 along a and 2.97 along c, with a root mean square of 3.63. On their own k-mesh, these sums have 0.76 states per eV and atom at the Fermi level.", "The resistivity times λ is 11.7 × 10⁻¹⁶ Ω m² along b, 16.7 along a and 25.0 along c, with a harmonic mean of 16.2.", "The remaining notes are on the crystal's structure and ground state.", "The crystal lies 14 meV per atom above another structure of this formula, one from Alexandria in space group P2_1/m."]}, "run_times": {"this_property": ["r²SCAN single point with band energies, 3 runs (4 atoms, 480 k-points): from 15 s (bands at 150 k-points) to 23 s (bands at 320 k-points) on 4 vCPUs (AMD EPYC), summing to 57 s.", "BoltzTraP2, band interpolation and Boltzmann transport, 2 runs (4 atoms, 4 bands): 4 s (150 irreducible k-points) and 6 s (369 irreducible k-points) on 4 vCPUs (AMD EPYC).", "Together these used 4.5 vCPU-minutes."]}}